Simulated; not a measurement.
{"formula": "Li4AlRhO6", "space_group": "C2", "property": "orbital make-up of the electronic states", "method": {"name": "r²SCAN, with Löwdin's projections of the states", "program": "our DFT code", "known_error": "In our tests on 61 crystals, our DFT code and VASP agreed within 0.05 eV on a centre and 1 point on a share nine times in ten, but another choice of orbitals often changes a share by 10 to 60% of itself, and typically moves a centre by 0.1 eV, or by 0.3 for an early metal's d and 0.7 for a metal's p."}, "notes": ["Our DFT code projects the states on free atoms' orbitals, made orthogonal by Löwdin's method, and our own script averages over energy, so counts and shares are approximate.", "A shell's centre is the mean energy of the middle 80% of its filled states, over all its element's atoms, and its marks are the means around their 10% and 90% points. Its count includes its share of the bonds, so a formally empty shell has one too.", "What a shell has below the lowest energy that is counted, as in the 2s bands of N, O and F, is left out, so its count can be short.", "Energies are from the Fermi level, and states are counted down to −12 eV. A shell may have gaps between its marks, so its centre is a mean and needn't be a level. Weight in a distant band can pull a mark far out, and the centre too.", "Densities of states are of both spins, and are converged to about 5%, except beside narrow peaks and in dips. Those at the Fermi level are averaged over about 0.1 eV, so beside a steep edge they take in its tail.", "The rest of the states lies in shells that aren't named, such as most elements' outer s, or in no orbital, as between the atoms. Most metals' empty p shells aren't projected on, so their neighbours' counts and shares take in part of that weight.", "The remaining notes are on the crystal's structure and ground state.", "Without a U, r²SCAN can turn an insulating oxide or halide with moments into a metal.", "r²SCAN can give a metal moments that are too large, or that the real one lacks, and can choose the wrong order."], "caution": "The crystal's structure or ground state is in some doubt; see the notes after the results.", "structure": {"cell": {"a": 4.988, "b": 8.622, "c": 5.026, "beta": 109.63}, "sites": [["Li", "2a", 0, 0, 0], ["Li", "2a", 0, 0.3196, 0], ["Li", "2a", 0, 0.6646, 0], ["Li", "2b", 0, 0.1612, 0.5], ["Al", "2b", 0, 0.4942, 0.5], ["Rh", "2b", 0, 0.8285, 0.5], ["O", "4c", 0.2214, 0.6566, 0.7286], ["O", "4c", 0.24, 0.4852, 0.2745], ["O", "4c", 0.2475, 0.3405, 0.7266]], "relaxed_in": "r²SCAN", "starting_structure": "a calculated one from the Open Quantum Materials Database"}, "values": {"filled_shells": {"Al 3p": {"electrons_per_atom": 0.6, "centre_eV": -4.73, "lower_mark_eV": -6.5, "upper_mark_eV": -2.1}, "Rh 4d": {"electrons_per_atom": 6.7, "centre_eV": -4.34, "lower_mark_eV": -6.6, "upper_mark_eV": -0.6}, "O 2p": {"electrons_per_atom": 5.1, "centre_eV": -3.24, "lower_mark_eV": -6.0, "upper_mark_eV": -1.4}}, "states_at_the_fermi_level_per_eV_per_atom": 0.19, "mean_states_per_eV_per_atom_in_ranges_from_the_fermi_level": {"−1.5 to 0 eV": 0.3, "−0.3 to 0 eV": 0.23, "0 to 0.3 eV": 0.36, "0 to 1.5 eV": 0.11}, "shares_at_the_fermi_level_percent": {"Rh 4d": 50, "O 2p": 45, "the rest": 4}, "states_at_the_fermi_level_per_eV_per_atom_of_its_element": {"Al 3p": 0.009, "Rh 4d": 1.14, "O 2p": 0.17}}, "ground_state": {"method": "r²SCAN", "program": "our DFT code", "energy_above_hull_meV_per_atom": 11, "magnetic_order": "ferromagnetic"}, "notes_on_the_results": {"notes": ["Within 1.5 eV of the Fermi level the density of states, per eV and atom and averaged over about 0.1 eV, is highest (0.56) at the lower end of that range. Within 1.5 eV of the Fermi level it is lowest (0.000) at the upper end of that range.", "The remaining notes are on the crystal's structure and ground state.", "The ground state leaves out spin–orbit coupling, which is strong on Rh, and can change or remove the moments, and with them the order and any gap."]}, "run_times": {"this_property": ["Our DFT code, r²SCAN single point with density of states (12 atoms, 648 k-points, 3,584-point k-mesh for the density of states, spin-polarised): 3.6 min on 16 vCPUs (Intel Xeon)."]}}